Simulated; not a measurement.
{"series": "Responses to fields and strains: Al0.75Sc0.25N with 8 X on cation sites, in a cell of 48 formula units, stress-free", "what_changes": "the element X", "about": "These values are gathered from the members' own records, and the series may have further members that aren't given here. A pair of members is compared in the methods that have both. The methods disagree on it if two put it in opposite orders, each by more than any stated margin, and it's otherwise too close to tell if one is within that margin. Signs are counted likewise. A percentage is null where the mean size is within the margin. Agreement between methods doesn't show that they're right.", "quantities": [{"quantity": "the wurtzite phase's static permittivity along c", "methods_and_checks": ["DFT, for one domain at 0 K, from structures that the learned potential PET-MAD proposed. Each functional has its own relaxations. Against measurements, the static permittivity of stress-free cells in r²SCAN+rVV10 had errors of −35 to +15% (9 values) in AlN and its alloys."], "members": [{"member": "Y", "r²SCAN+rVV10": 14.37, "r²SCAN": 14.39, "PBEsol": 15.45, "LDA": 15.21, "HSE06": 14.25}, {"member": "La", "r²SCAN+rVV10": 16.04, "r²SCAN": 16.21, "PBEsol": 17.01, "LDA": 16.69, "HSE06": 15.68}, {"member": "Gd", "r²SCAN+rVV10": 14.29, "r²SCAN": 14.34, "PBEsol": 15.28, "LDA": 15.04, "HSE06": 14.14}, {"member": "In", "r²SCAN+rVV10": 12.15, "r²SCAN": 12.19, "PBEsol": 12.9, "LDA": 12.6, "HSE06": 11.93}, {"member": "Ga", "r²SCAN+rVV10": 11.99, "r²SCAN": 12.02, "PBEsol": 12.75, "LDA": 12.48, "HSE06": 11.83}], "agreement": {"margin": 0.05, "all methods": {"on_each_member's_sign": {"agree": 5, "disagree": 0}, "on_each_pair's_order": {"agree": 9, "disagree": 0, "too_close_to_tell": 1}}, "r²SCAN against r²SCAN+rVV10": {"on_each_member's_sign": {"agree": 5, "disagree": 0}, "on_each_pair's_order": {"agree": 9, "disagree": 0, "too_close_to_tell": 1}, "mean_difference": 0.062, "mean_absolute_difference_as_percent_of_the_mean_size": 0.5, "mean_absolute_difference_in_changes_between_members_as_percent_of_their_mean_size": 3.1}, "PBEsol against r²SCAN+rVV10": {"on_each_member's_sign": {"agree": 5, "disagree": 0}, "on_each_pair's_order": {"agree": 10, "disagree": 0}, "mean_difference": 0.91, "mean_absolute_difference_as_percent_of_the_mean_size": 6.6, "mean_absolute_difference_in_changes_between_members_as_percent_of_their_mean_size": 8.6}, "LDA against r²SCAN+rVV10": {"on_each_member's_sign": {"agree": 5, "disagree": 0}, "on_each_pair's_order": {"agree": 10, "disagree": 0}, "mean_difference": 0.636, "mean_absolute_difference_as_percent_of_the_mean_size": 4.6, "mean_absolute_difference_in_changes_between_members_as_percent_of_their_mean_size": 10.1}, "HSE06 against r²SCAN+rVV10": {"on_each_member's_sign": {"agree": 5, "disagree": 0}, "on_each_pair's_order": {"agree": 10, "disagree": 0}, "mean_difference": -0.202, "mean_absolute_difference_as_percent_of_the_mean_size": 1.5, "mean_absolute_difference_in_changes_between_members_as_percent_of_their_mean_size": 5.3}}}, {"quantity": "the wurtzite phase's e33, in C/m²", "methods_and_checks": ["DFT, for one domain at 0 K, from structures that the learned potential PET-MAD proposed. Each functional has its own relaxations. Against measurements, the constants e of stress-free cells in r²SCAN+rVV10 had errors of −13 to +24% (14 values) in AlN and its alloys."], "members": [{"member": "Y", "r²SCAN+rVV10": 2.54, "r²SCAN": 2.45, "PBEsol": 2.73, "LDA": 2.86, "HSE06": 2.56}, {"member": "La", "r²SCAN+rVV10": 1.99, "r²SCAN": 1.93, "PBEsol": 2.16, "LDA": 2.26, "HSE06": 2.0}, {"member": "Gd", "r²SCAN+rVV10": 2.34, "r²SCAN": 2.26, "PBEsol": 2.52, "LDA": 2.64, "HSE06": 2.35}, {"member": "In", "r²SCAN+rVV10": 1.94, "r²SCAN": 1.87, "PBEsol": 1.97, "LDA": 2.07, "HSE06": 1.92}, {"member": "Ga", "r²SCAN+rVV10": 2.02, "r²SCAN": 1.94, "PBEsol": 2.09, "LDA": 2.2, "HSE06": 2.02}], "agreement": {"margin": 0.015, "all methods": {"on_each_member's_sign": {"agree": 5, "disagree": 0}, "on_each_pair's_order": {"agree": 9, "disagree": 1}}, "r²SCAN against r²SCAN+rVV10": {"on_each_member's_sign": {"agree": 5, "disagree": 0}, "on_each_pair's_order": {"agree": 9, "disagree": 0, "too_close_to_tell": 1}, "mean_difference": -0.076, "mean_absolute_difference_as_percent_of_the_mean_size": 3.5, "mean_absolute_difference_in_changes_between_members_as_percent_of_their_mean_size": 4.5}, "PBEsol against r²SCAN+rVV10": {"on_each_member's_sign": {"agree": 5, "disagree": 0}, "on_each_pair's_order": {"agree": 9, "disagree": 1}, "mean_difference": 0.128, "mean_absolute_difference_as_percent_of_the_mean_size": 5.9, "mean_absolute_difference_in_changes_between_members_as_percent_of_their_mean_size": 27.7}, "LDA against r²SCAN+rVV10": {"on_each_member's_sign": {"agree": 5, "disagree": 0}, "on_each_pair's_order": {"agree": 9, "disagree": 1}, "mean_difference": 0.24, "mean_absolute_difference_as_percent_of_the_mean_size": 11.1, "mean_absolute_difference_in_changes_between_members_as_percent_of_their_mean_size": 32.3}, "HSE06 against r²SCAN+rVV10": {"on_each_member's_sign": {"agree": 5, "disagree": 0}, "on_each_pair's_order": {"agree": 10, "disagree": 0}, "mean_difference": 0.004, "mean_absolute_difference_as_percent_of_the_mean_size": 0.6, "mean_absolute_difference_in_changes_between_members_as_percent_of_their_mean_size": 5.8}}}, {"quantity": "the wurtzite phase's d33 with its plane clamped, in pm/V", "methods_and_checks": ["DFT, for one domain at 0 K, from structures that the learned potential PET-MAD proposed. Each functional has its own relaxations. Against measurements, the constants d of stress-free cells in r²SCAN+rVV10 had errors of −22 to +28% (9 values) in AlN and its alloys."], "members": [{"member": "Y", "r²SCAN+rVV10": 13.05, "r²SCAN": 12.54, "PBEsol": 15.87, "LDA": 16.06, "HSE06": 13.4}, {"member": "La", "r²SCAN+rVV10": 9.25, "r²SCAN": 9.01, "PBEsol": 11.07, "LDA": 11.2, "HSE06": 9.36}, {"member": "Gd", "r²SCAN+rVV10": 11.52, "r²SCAN": 11.07, "PBEsol": 13.83, "LDA": 14.02, "HSE06": 11.67}, {"member": "In", "r²SCAN+rVV10": 7.89, "r²SCAN": 7.55, "PBEsol": 8.63, "LDA": 8.76, "HSE06": 7.8}, {"member": "Ga", "r²SCAN+rVV10": 7.77, "r²SCAN": 7.43, "PBEsol": 8.73, "LDA": 8.89, "HSE06": 7.81}], "agreement": {"margin": 0.05, "all methods": {"on_each_member's_sign": {"agree": 5, "disagree": 0}, "on_each_pair's_order": {"agree": 9, "disagree": 1}}, "r²SCAN against r²SCAN+rVV10": {"on_each_member's_sign": {"agree": 5, "disagree": 0}, "on_each_pair's_order": {"agree": 10, "disagree": 0}, "mean_difference": -0.376, "mean_absolute_difference_as_percent_of_the_mean_size": 3.8, "mean_absolute_difference_in_changes_between_members_as_percent_of_their_mean_size": 4.6}, "PBEsol against r²SCAN+rVV10": {"on_each_member's_sign": {"agree": 5, "disagree": 0}, "on_each_pair's_order": {"agree": 9, "disagree": 1}, "mean_difference": 1.73, "mean_absolute_difference_as_percent_of_the_mean_size": 17.5, "mean_absolute_difference_in_changes_between_members_as_percent_of_their_mean_size": 38.8}, "LDA against r²SCAN+rVV10": {"on_each_member's_sign": {"agree": 5, "disagree": 0}, "on_each_pair's_order": {"agree": 9, "disagree": 1}, "mean_difference": 1.89, "mean_absolute_difference_as_percent_of_the_mean_size": 19.1, "mean_absolute_difference_in_changes_between_members_as_percent_of_their_mean_size": 39.9}, "HSE06 against r²SCAN+rVV10": {"on_each_member's_sign": {"agree": 5, "disagree": 0}, "on_each_pair's_order": {"agree": 9, "disagree": 0, "too_close_to_tell": 1}, "mean_difference": 0.112, "mean_absolute_difference_as_percent_of_the_mean_size": 1.5, "mean_absolute_difference_in_changes_between_members_as_percent_of_their_mean_size": 7.0}}}, {"quantity": "the wurtzite phase's thickness coupling kt², in %", "methods_and_checks": ["DFT, for one domain at 0 K, from structures that the learned potential PET-MAD proposed. Each functional has its own relaxations. Against measurements, the coupling of stress-free cells in r²SCAN+rVV10 had errors of −4 to +94% (7 values) in AlN and its alloys."], "members": [{"member": "Y", "r²SCAN+rVV10": 20.7, "r²SCAN": 19.4, "PBEsol": 24.1, "LDA": 25.4, "HSE06": 21.4}, {"member": "La", "r²SCAN+rVV10": 11.5, "r²SCAN": 10.8, "PBEsol": 13.7, "LDA": 14.6, "HSE06": 11.9}, {"member": "Gd", "r²SCAN+rVV10": 17.6, "r²SCAN": 16.4, "PBEsol": 20.5, "LDA": 21.8, "HSE06": 17.9}, {"member": "In", "r²SCAN+rVV10": 12.5, "r²SCAN": 11.6, "PBEsol": 13.0, "LDA": 14.0, "HSE06": 12.4}, {"member": "Ga", "r²SCAN+rVV10": 12.9, "r²SCAN": 11.9, "PBEsol": 13.9, "LDA": 15.0, "HSE06": 13.1}], "agreement": {"margin": 0.15, "all methods": {"on_each_member's_sign": {"agree": 5, "disagree": 0}, "on_each_pair's_order": {"agree": 9, "disagree": 1}}, "r²SCAN against r²SCAN+rVV10": {"on_each_member's_sign": {"agree": 5, "disagree": 0}, "on_each_pair's_order": {"agree": 10, "disagree": 0}, "mean_difference": -1.02, "mean_absolute_difference_as_percent_of_the_mean_size": 6.8, "mean_absolute_difference_in_changes_between_members_as_percent_of_their_mean_size": 6.4}, "PBEsol against r²SCAN+rVV10": {"on_each_member's_sign": {"agree": 5, "disagree": 0}, "on_each_pair's_order": {"agree": 9, "disagree": 1}, "mean_difference": 2.0, "mean_absolute_difference_as_percent_of_the_mean_size": 13.3, "mean_absolute_difference_in_changes_between_members_as_percent_of_their_mean_size": 32.8}, "LDA against r²SCAN+rVV10": {"on_each_member's_sign": {"agree": 5, "disagree": 0}, "on_each_pair's_order": {"agree": 9, "disagree": 1}, "mean_difference": 3.12, "mean_absolute_difference_as_percent_of_the_mean_size": 20.7, "mean_absolute_difference_in_changes_between_members_as_percent_of_their_mean_size": 36.2}, "HSE06 against r²SCAN+rVV10": {"on_each_member's_sign": {"agree": 5, "disagree": 0}, "on_each_pair's_order": {"agree": 10, "disagree": 0}, "mean_difference": 0.3, "mean_absolute_difference_as_percent_of_the_mean_size": 2.3, "mean_absolute_difference_in_changes_between_members_as_percent_of_their_mean_size": 7.7}}}, {"quantity": "the wurtzite phase's C33, in GPa", "methods_and_checks": ["DFT, for one domain at 0 K, from structures that the learned potential PET-MAD proposed. Each functional has its own relaxations. Against measurements, the stiffness of stress-free cells in r²SCAN+rVV10 had errors of −16 to +14% (19 values) in AlN and its alloys."], "members": [{"member": "Y", "r²SCAN+rVV10": 194.0, "r²SCAN": 195.0, "PBEsol": 172.0, "LDA": 178.0, "HSE06": 191.0}, {"member": "La", "r²SCAN+rVV10": 215.0, "r²SCAN": 215.0, "PBEsol": 195.0, "LDA": 202.0, "HSE06": 213.0}, {"member": "Gd", "r²SCAN+rVV10": 203.0, "r²SCAN": 204.0, "PBEsol": 182.0, "LDA": 188.0, "HSE06": 201.0}, {"member": "In", "r²SCAN+rVV10": 246.0, "r²SCAN": 247.0, "PBEsol": 228.0, "LDA": 237.0, "HSE06": 247.0}, {"member": "Ga", "r²SCAN+rVV10": 260.0, "r²SCAN": 262.0, "PBEsol": 239.0, "LDA": 247.0, "HSE06": 259.0}], "agreement": {"margin": 1.5, "all methods": {"on_each_member's_sign": {"agree": 5, "disagree": 0}, "on_each_pair's_order": {"agree": 10, "disagree": 0}}, "r²SCAN against r²SCAN+rVV10": {"on_each_member's_sign": {"agree": 5, "disagree": 0}, "on_each_pair's_order": {"agree": 10, "disagree": 0}, "mean_difference": 1.0, "mean_absolute_difference_as_percent_of_the_mean_size": 0.4, "mean_absolute_difference_in_changes_between_members_as_percent_of_their_mean_size": 2.3}, "PBEsol against r²SCAN+rVV10": {"on_each_member's_sign": {"agree": 5, "disagree": 0}, "on_each_pair's_order": {"agree": 10, "disagree": 0}, "mean_difference": -20.4, "mean_absolute_difference_as_percent_of_the_mean_size": 9.1, "mean_absolute_difference_in_changes_between_members_as_percent_of_their_mean_size": 5.1}, "LDA against r²SCAN+rVV10": {"on_each_member's_sign": {"agree": 5, "disagree": 0}, "on_each_pair's_order": {"agree": 10, "disagree": 0}, "mean_difference": -13.2, "mean_absolute_difference_as_percent_of_the_mean_size": 5.9, "mean_absolute_difference_in_changes_between_members_as_percent_of_their_mean_size": 9.1}, "HSE06 against r²SCAN+rVV10": {"on_each_member's_sign": {"agree": 5, "disagree": 0}, "on_each_pair's_order": {"agree": 10, "disagree": 0}, "mean_difference": -1.4, "mean_absolute_difference_as_percent_of_the_mean_size": 0.8, "mean_absolute_difference_in_changes_between_members_as_percent_of_their_mean_size": 5.1}}}]}